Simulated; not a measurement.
{"formula": "ZrPdPtZn", "space_group": "I-4m2", "property": "Bader charges", "method": {"name": "r²SCAN, with Bader's analysis of the density", "program": "our DFT code", "known_error": "In our tests on over 100 crystals, our DFT code's and VASP's mean charges of an element differed by 0.01 e in the median, and by about 0.3 e at most, in perchlorates, where our DFT code's match a calculation with all the electrons."}, "notes": ["A Bader charge is not an oxidation state: in a salt it's usually smaller, and in an alloy it also counts how the atoms share the space.", "Our own script averages the atoms' charges, and gives any maximum of the density on a bond between two like atoms of a non-metal or metalloid to those atoms.", "Electrons between the atoms, as in an electride, count as an atom's unless the density has a maximum there.", "The values leave out spin–orbit coupling."], "structure": {"cell": {"a": 4.1, "c": 7.671}, "sites": [["Zr", "2a", 0, 0, 0], ["Pd", "2c", 0, 0.5, 0.25], ["Pt", "2d", 0, 0.5, 0.75], ["Zn", "2b", 0, 0, 0.5]], "relaxed_in": "r²SCAN", "starting_structure": "a calculated one from the Alexandria database"}, "values": {"mean_charges_e": {"Zr": 1.76, "Pd": -0.66, "Pt": -1.3, "Zn": 0.2}, "mean_basin_volumes_Å3": {"Zr": 12.6, "Pd": 17.7, "Pt": 21.4, "Zn": 12.8}}, "ground_state": {"method": "r²SCAN", "program": "our DFT code", "energy_above_hull_meV_per_atom": 68, "magnetic_order": "none"}, "run_times": {"this_property": ["Our DFT code, r²SCAN single point with Bader charges (4 atoms, 3,456 k-points): 36 s on 4 vCPUs (AMD EPYC)."]}}